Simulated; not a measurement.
{"formula": "HfNb5", "space_group": "Cmmm", "property": "orbital make-up of the electronic states", "method": {"name": "r²SCAN, with Löwdin's projections of the states", "program": "our DFT code", "known_error": "In our tests on 61 crystals, our DFT code and VASP agreed within 0.05 eV on a centre and 1 point on a share nine times in ten, but another choice of orbitals often changes a share by 10 to 60% of itself, and typically moves a centre by 0.1 eV, or by 0.3 for an early metal's d and 0.7 for a metal's p."}, "notes": ["Our DFT code projects the states on free atoms' orbitals, made orthogonal by Löwdin's method, and our own script averages over energy, so counts and shares are approximate.", "A shell's centre is the mean energy of the middle 80% of its filled states, over all its element's atoms, and its marks are the means around their 10% and 90% points. Its count includes its share of the bonds, so a formally empty shell has one too.", "Energies are from the Fermi level, and states are counted down to −17 eV. A shell may have gaps between its marks, so its centre is a mean and needn't be a level. Weight in a distant band can pull a mark far out, and the centre too.", "Densities of states are of both spins, and are converged to about 5%, except beside narrow peaks and in dips. Those at the Fermi level are averaged over about 0.1 eV, so beside a steep edge they take in its tail.", "The rest of the states lies in shells that aren't named, such as most elements' outer s, or in no orbital, as between the atoms. Most metals' empty p shells aren't projected on, so their neighbours' counts and shares take in part of that weight.", "These states are calculated without spin–orbit coupling, which would split Hf 5d."], "structure": {"cell": {"a": 4.791, "b": 13.97, "c": 3.348}, "sites": [["Hf", "2a", 0, 0, 0], ["Nb", "2c", 0.5, 0, 0.5], ["Nb", "4i", 0, 0.3362, 0], ["Nb", "4j", 0, 0.1769, 0.5]], "relaxed_in": "r²SCAN", "starting_structure": "a calculated one from the Alexandria database"}, "values": {"filled_shells": {"Hf 5d": {"electrons_per_atom": 2.9, "centre_eV": -1.58, "lower_mark_eV": -3.2, "upper_mark_eV": -0.3}, "Nb 4d": {"electrons_per_atom": 4.3, "centre_eV": -1.64, "lower_mark_eV": -3.2, "upper_mark_eV": -0.3}}, "states_at_the_fermi_level_per_eV_per_atom": 1.35, "mean_states_per_eV_per_atom_in_ranges_from_the_fermi_level": {"−1.5 to 0 eV": 1.51, "−0.3 to 0 eV": 1.41, "0 to 0.3 eV": 1.25, "0 to 1.5 eV": 0.74}, "shares_at_the_fermi_level_percent": {"Nb 4d": 71, "Hf 5d": 14, "the rest": 15}, "states_at_the_fermi_level_per_eV_per_atom_of_its_element": {"Hf 5d": 1.15, "Nb 4d": 1.15}}, "ground_state": {"method": "r²SCAN", "program": "our DFT code", "energy_above_hull_meV_per_atom": 40, "magnetic_order": "none"}, "notes_on_the_results": {"notes": ["Within 1.5 eV of the Fermi level the density of states, per eV and atom and averaged over about 0.1 eV, is highest (1.94) at −1.35 eV. It stays above half of that from −1.68 to +0.47 eV, which reaches beyond those 1.5 eV. Within 1.5 eV of the Fermi level it is lowest (0.41) at +1.25 eV."]}, "run_times": {"this_property": ["Our DFT code, r²SCAN single point with density of states (6 atoms, 704 k-points, 4,500-point k-mesh for the density of states): 30 s on 16 vCPUs (AMD EPYC)."]}}